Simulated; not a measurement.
{"formula": "SrMg2Bi2", "space_group": "P-3m1", "property": "point defect", "of": {"defect": "Mg on Sr's site"}, "method": {"name": "r²SCAN+rVV10 supercell at one k-point, searched from several starting structures in PBEsol, corrected for its size, and set against HSE06's band edges", "program": "VASP 6.6.1, with our DFT code for the band edges and the permittivity, and pydefect 0.10.1 for the correction"}, "notes": ["Charges from +2 to −2 were calculated, in a supercell of 50 atoms whose images lie 11.5 Å apart. There, at one mean-value k-point, away from Γ, VASP relaxed 15 defect structures with PBEsol, and then, with r²SCAN+rVV10, the best at each charge that the defect held. A relaxation stops, often at its first step in the second functional, once it is predicted to gain under 4 meV more in the first or 8 meV in the second, and that gain is counted. One that runs out of steps may have up to 50 meV left. The size correction (after Kumagai and Oba) uses a static permittivity of 15.0 to 16.3 by axis.", "An electron that might trap itself beside it wasn't sought. Only the nearest neighbours are listed, so longer bonds may be left out.", "The remaining notes are on the crystal's structure and ground state.", "The ground state's two gaps alone don't show whether spin–orbit coupling has inverted the bands.", "Without spin–orbit coupling, the gap in r²SCAN+rVV10 of a compound of Pb, Bi or Po can be far wider than the real one, as it is in PbTe and Bi₂Te₃.", "With spin–orbit coupling a gap in r²SCAN+rVV10 is usually too narrow, unless the bands are inverted, so it needn't be nearer the real one than the gap without."], "structure": {"cell": {"a": 4.798, "c": 7.936}, "sites": [["Sr", "1a", 0, 0, 0], ["Mg", "2d", "1/3", "2/3", 0.3742], ["Bi", "2d", "1/3", "2/3", 0.7467]], "relaxed_in": "r²SCAN+rVV10", "starting_structure": "a calculated one from the Materials Project"}, "values": {"host_band_gap_eV": 1.13, "stable_charges": [0], "transition_levels": [], "formation_energy_with_fermi_level_at_valence_band_top_eV": {"0": 0.3}, "formation_energy_with_fermi_level_in_mid_gap_eV": 0.3, "growth_for_these_energies": {"favours_the_defect": "most", "chemical_potentials_from_elements_at_0_K_eV": {"Mg": 0.0, "Sr": -2.21}, "in_equilibrium_with": ["solid Mg₃Bi₂ from the Materials Project"]}, "opposite_growth": {"chemical_potentials_from_elements_at_0_K_eV": {"Mg": 0.0, "Sr": -1.07}, "in_equilibrium_with": ["solid Sr₂MgBi₂ from OQMD"], "adds_to_formation_energy_eV": 1.14}}, "ground_state": {"method": "r²SCAN+rVV10", "program": "our DFT code", "energy_above_hull_meV_per_atom": 0, "magnetic_order": "none"}, "notes_on_the_results": {"notes": ["Aligned by the mean electrostatic potential, HSE06's valence-band top lies 0.15 eV below r²SCAN+rVV10's, and its conduction-band bottom 0.12 eV below r²SCAN+rVV10's, whose gap is 1.10 eV with the supercell's settings. These values leave out spin–orbit coupling, which narrows the ground state's gap by 0.57 eV. Unless it is said below, a deep level stays put while those edges move, so its depth changes by that edge's shift.", "The defect is neutral at every Fermi level, with no level in the gap.", "At a charge of 0, it has 6 Bi at 3.25 to 3.30 Å and 6 Mg at 4.07 Å, where Sr had 6 Bi at 3.42 Å and 6 Mg at 4.06 Å."], "on_the_method": {"known_error": "This sort of defect wasn't checked systematically, but donors' levels deeper than 0.1 eV were 0.4 eV from measured ones on average, and anion vacancies' 0.6 eV; formation energies were 0.5 eV off for Schottky and Frenkel pairs, nearly all in halides, and a like calculation of neutral oxygen vacancies was 0.8 eV off."}}, "run_times": {"this_property": ["Our DFT code, r²SCAN single point, 2 runs (5 atoms): 4 s (75 k-points) and 8 s (288 k-points) on 4 vCPUs (AMD EPYC).", "Our DFT code, r²SCAN single point with band energies, 2 runs (5 atoms, 75 k-points): 6 s (bands at 19 k-points) and 8 s (bands at 68 k-points) on 4 vCPUs (AMD EPYC).", "Our DFT code, HSE06 single point with band energies (5 atoms, 144 k-points, bands at 1 k-point): 36 s on 16 vCPUs (AMD EPYC).", "Our DFT code, r²SCAN single point with band energies (5 atoms, 144 k-points, bands at 4 k-points): 7 s on 4 vCPUs (AMD EPYC).", "Our DFT code, r²SCAN DFPT Γ-point phonons, permittivity and Born charges with their ground state (5 atoms, 196 k-points, 847-point k-mesh for the density and further k-points of its own for the field's response): 48 s on 16 vCPUs (AMD EPYC).", "pydefect, finite-size charge corrections, 12 runs: 2 to 3 s each on 4 vCPUs (AMD EPYC), summing to 27 s.", "Its runs, timed or not, include those on the perfect crystal, and any on an element, but not those behind its hull of competing phases."]}}